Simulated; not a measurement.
{"material": "bilayer TaNi₂S₂", "family": "van der Waals bilayers", "design": {"layer": "TaNi2S2"}, "joint": "bilayer TaNi₂S₂", "method": "Two layers in vacuum, at 0 K, with their atoms and lattice relaxed in r²SCAN+rVV10 (PAW, 500 eV, and 700 eV for the lattice). They are also pressed up to 1.2 Å closer and relaxed again, and the lower minimum is kept. Stiffnesses are those between the layers' centres of mass, with each plane of atoms free to move as a whole, and that for shear is the mean of two directions. The parted layers keep the joint's lattice. Where a crystal has two unlike gaps that alternate, only one is calculated. Band gaps are found on a k-mesh, where any spin–orbit shift is r²SCAN's, and any shift to HSE06 is interpolated from a mesh that may be coarser. Energies and forces have no spin–orbit coupling or dipole correction. No other stacking, magnetic order or charge-density wave is sought.", "check_against_measurements": {"summary": "Against the shear modes of few-layer graphene, hBN and 18 stacks of chalcogenides, measured by Raman scattering or pump and probe, the mean shear stiffness was 38% off in a change between two of them, and it met the check's bar only without Bi₂Te₃ (Zhao et al., 2014), which had been set aside beforehand. It was too low in every case, and by 26 to 62% in the tellurides, among them MnBi₂Te₄ (Bartram et al., 2022), the only magnet or ternary, and one crystal's softer direction was threefold off (Froehlicher et al., 2017). Against breathing modes the normal stiffness was too low in 17 of 20 crystals, and most of its error is from Bi₂Te₃ and MnBi₂Te₄, whose measurements others contradict. The gap was 0.15 Å wider on average than 26 bulk crystals' (Crystallography Open Database), or 0.08 Å without the four whose outermost atoms are pnictogens. The work of separation missed its bar, and at 0.19 J/m² off in a change did no better than predicting none.", "properties": {"shear stiffness": {"bar": "met", "least_change_taken_as_resolved": "40%"}, "normal stiffness": {"bar": "missed, with an error in a change of 76% on all 20 crystals, against a bar of 28%, and 104% for predicting no change", "least_change_taken_as_resolved": "80%"}, "gap between the layers": {"bar": "missed, with an error in a change of 0.33 Å, against a bar of 0.15, and 0.64 for predicting no change", "least_change_taken_as_resolved": "0.35 Å"}}, "failed": {"work of separation": "an error in a change of 0.19 J/m², against a bar of 0.10 and 0.19 for predicting no change"}}, "start": "The layers began as they lie in a library's structure of the crystal, which a learned potential had relaxed. The library doesn't list that structure as measured. Their gap began at 3.29 Å. Once relaxed, they were pressed 1.2 Å closer and relaxed again, which led to the same energy, within 0.002 J/m².", "spins": "The spins began parallel. The cell's moment is 1.87 μB.", "k_mesh": [16, 9], "values": {"normal_stiffness_GPa_per_nm": 75.1, "breathing_mode_per_cm": 27.5, "breathing_mode_share_of_rigid_motion": 1.0, "shear_stiffness_GPa_per_nm": 18.0, "shear_modes_per_cm": [12.3, 14.5], "gap_between_outermost_nuclei_angstrom": 2.768, "nearest_atoms": "S–S", "nearest_distance_angstrom": 3.46, "work_of_separation_J_per_m2": 0.383, "rigid_pull_angstrom_and_J_per_m2": [[-0.3615, 0.077], [-0.1815, 0.0161], [-0.0015, 0.0], [0.1785, 0.0106], [0.3585, 0.0356], [0.5385, 0.0671], [0.7185, 0.1002], [0.8985, 0.1321], [1.0785, 0.1615]], "one_layer_as_it_lies_in_the_joint": {"method": "r²SCAN+rVV10 without spin–orbit coupling", "band_gap_eV": 0}, "bilayer": {"method": "r²SCAN+rVV10 without spin–orbit coupling", "band_gap_eV": 0}}, "structure_before_relaxing": {"lattice_angstrom": [[3.4176, 0.0, 0.0], [0.0, 6.3803, 0.0], [0.0, 0.0, 27.0]], "symbols": ["Ni", "Ni", "S", "Ta", "Ni", "Ta", "S", "Ni", "S", "S", "Ni", "Ta", "S", "Ni", "Ni", "S", "Ta", "Ni", "S", "S"], "positions_angstrom": [[0.854, 1.344, 10.689], [0.854, 3.836, 10.69], [2.563, 2.591, 11.578], [2.563, 2.591, 9.046], [0.854, 0.646, 8.344], [2.563, 5.781, 9.988], [0.854, 5.781, 11.853], [0.854, 4.535, 8.345], [2.563, 5.781, 7.456], [0.854, 2.591, 7.181], [2.563, 5.036, 16.311], [0.854, 3.79, 17.954], [0.854, 3.789, 15.422], [2.563, 5.734, 18.656], [2.563, 2.544, 16.31], [2.563, 0.599, 15.147], [0.854, 0.599, 17.012], [2.563, 1.846, 18.655], [0.854, 0.599, 19.544], [2.563, 3.789, 19.819]], "layer": [0, 0, 0, 0, 0, 0, 0, 0, 0, 0, 1, 1, 1, 1, 1, 1, 1, 1, 1, 1]}, "structure": {"lattice_angstrom": [[3.4064, 0.0, 0.0], [0.0, 6.3147, 0.0], [0.0, 0.0, 25.92]], "symbols": ["Ni", "Ni", "S", "Ta", "Ni", "Ta", "S", "Ni", "S", "S", "Ni", "Ta", "S", "Ni", "Ni", "S", "Ta", "Ni", "S", "S"], "positions_angstrom": [[0.852, 1.352, 10.472], [0.852, 3.774, 10.467], [2.555, 2.567, 11.388], [2.555, 2.562, 8.825], [0.852, 0.619, 8.133], [2.555, 5.719, 9.77], [0.852, 5.719, 11.577], [0.852, 4.507, 8.13], [2.555, 5.721, 7.212], [0.852, 2.563, 7.013], [2.555, 4.962, 15.449], [0.852, 3.753, 17.096], [0.852, 3.747, 14.534], [2.555, 5.696, 17.788], [2.555, 2.541, 15.455], [2.555, 0.595, 14.345], [0.852, 0.596, 16.151], [2.555, 1.807, 17.792], [0.852, 0.593, 18.709], [2.555, 3.752, 18.908]], "layer": [0, 0, 0, 0, 0, 0, 0, 0, 0, 0, 1, 1, 1, 1, 1, 1, 1, 1, 1, 1]}, "run_times": ["r²SCAN+rVV10 relaxation of the lattice in the DFT code, 2 runs (20 atoms): 466 to 991 s each on 16 vCPUs (AMD EPYC).", "r²SCAN+rVV10 relaxation, 3 runs (10 to 20 atoms): 129 to 233 s each on 16 vCPUs (AMD EPYC, Intel Xeon).", "r²SCAN+rVV10 single points, 78 runs (20 atoms): 36 to 325 s each on 16 vCPUs (AMD EPYC, Intel Xeon).", "r²SCAN+rVV10 band edges, 2 runs (10 to 20 atoms): 68 to 168 s each on 16 vCPUs (AMD EPYC)."]}